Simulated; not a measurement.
{"formula": "SrGeO3", "space_group": "P-1", "property": "point defect", "of": {"defect": "F on O's site", "site": ["O", "2i", 0.0426, 0.4141, 0.4035]}, "method": {"name": "r²SCAN supercell at one k-point, searched from several starting structures in PBEsol, corrected for its size, and set against HSE06's band edges", "program": "VASP 6.6.1, with our DFT code for the band edges and the permittivity, and pydefect 0.10.1 for the correction"}, "notes": ["Charges from +1 to −1 were calculated, in a supercell of 120 atoms whose images lie 11.7 Å apart. There, at one mean-value k-point, away from Γ, VASP relaxed 13 defect structures with PBEsol, and then, with r²SCAN, the best at each charge that the defect held. A relaxation stops, often at its first step in the second functional, once it is predicted to gain under 4 meV more in the first or 8 meV in the second, and that gain is counted. One that runs out of steps may have up to 50 meV left. The size correction (after Kumagai and Oba) uses a static permittivity of 8.2 to 10.4 by axis. Of three sites it is on the one that is lowest at a charge of +1, by 0.20 and 0.94 eV in PBEsol. Its other charges were started only there, and on another site its levels may differ. Of the 18 sites that O has, only three were calculated.", "The remaining notes are on the crystal's structure and ground state.", "The gap in r²SCAN is typically 20 to 30% too narrow, by our tests."], "caution": "Some of these results are doubtful; see the notes after them.", "values": {"host_band_gap_eV": 5.25, "stable_charges": [1, -1], "transition_levels": [{"charges": "+1/-1", "above_valence_band_eV": 3.73, "below_conduction_band_eV": 1.52}], "formation_energy_with_fermi_level_at_valence_band_top_eV": {"+1": -2.25, "0": 1.78, "-1": 5.21}, "formation_energy_with_fermi_level_in_mid_gap_eV": 0.37, "growth_for_these_energies": {"favours_the_defect": "most", "chemical_potentials_from_elements_at_0_K_eV": {"F": -4.17, "O": -2.74}, "in_equilibrium_with": ["elemental Ge", "solid SrF₂ from the Materials Project", "solid SrGe₄O₉ from the Materials Project"]}, "capture_of_a_carrier": {"charge_before": -1, "captures": "hole", "zero_phonon_line_eV": 3.43, "relaxation_energy_eV": 1.7, "mean_phonon_energy_meV": 43, "huang_rhys_factor": 39.8, "classical_barrier_to_nonradiative_capture_eV": 0.44, "emission_peak_if_radiative_eV": 1.73, "emission_width_at_300_K_eV": 0.77}}, "structure": {"cell": {"a": 8.664, "b": 9.956, "c": 11.178, "alpha": 73.93, "beta": 89.95, "gamma": 77.87}, "sites": [["Sr", "2i", 0.0681, 0.1484, 0.1562], ["Sr", "2i", 0.1011, 0.1488, 0.5155], ["Sr", "2i", 0.2483, 0.4979, 0.0105], ["Sr", "2i", 0.2486, 0.5023, 0.5087], ["Sr", "2i", 0.4153, 0.8501, 0.3371], ["Sr", "2i", 0.4237, 0.8425, 0.9858], ["Ge", "2i", 0.0032, 0.4952, 0.7507], ["Ge", "2i", 0.1056, 0.7909, 0.2165], ["Ge", "2i", 0.2406, 0.2034, 0.861], ["Ge", "2i", 0.2546, 0.7949, 0.7108], ["Ge", "2i", 0.4, 0.2037, 0.359], ["Ge", "2i", 0.4972, 0.5068, 0.7487], ["O", "2i", 0.0037, 0.5866, 0.86], ["O", "2i", 0.0426, 0.4141, 0.4035], ["O", "2i", 0.0774, 0.8963, 0.635], ["O", "2i", 0.0903, 0.1094, 0.8434], ["O", "2i", 0.1234, 0.6265, 0.178], ["O", "2i", 0.1308, 0.7631, 0.3757], ["O", "2i", 0.1849, 0.3684, 0.7403], ["O", "2i", 0.2308, 0.8965, 0.1409], ["O", "2i", 0.2436, 0.76, 0.8708], ["O", "2i", 0.2507, 0.2393, 0.0035], ["O", "2i", 0.2732, 0.1024, 0.3294], ["O", "2i", 0.3148, 0.6288, 0.6745], ["O", "2i", 0.3675, 0.2398, 0.5009], ["O", "2i", 0.3836, 0.3672, 0.2382], ["O", "2i", 0.4015, 0.8937, 0.6467], ["O", "2i", 0.42, 0.0971, 0.8444], ["O", "2i", 0.4539, 0.5865, 0.3588], ["O", "2i", 0.4949, 0.4154, 0.903]], "relaxed_in": "r²SCAN", "starting_structure": "a measured one from the Crystallography Open Database"}, "ground_state": {"method": "r²SCAN", "program": "our DFT code", "energy_above_hull_meV_per_atom": 0, "magnetic_order": "none"}, "notes_on_the_results": {"notes": ["Aligned by the mean electrostatic potential, HSE06's valence-band top lies 0.80 eV below r²SCAN's, and its conduction-band bottom 0.31 eV above r²SCAN's, whose gap is 4.14 eV with the supercell's settings. Unless it is said below, a deep level stays put while those edges move, so its depth changes by that edge's shift.", "The level (+1/−1) takes more than one electron at once (negative U), and there the charge 0 lies 0.30 eV higher.", "At a charge of +1, it has 1 Ge at 1.82 Å and 2 Sr at 2.72 Å, where O had 1 Ge at 1.71 Å and 2 Sr at 2.53 to 2.56 Å. At a charge of −1, it has 3 Sr at 2.33 to 2.44 Å and 3 O at 2.60 to 2.85 Å, where O had 1 Ge at 1.71 Å and 2 Sr at 2.53 to 2.56 Å (of which 1 Ge is now 2.96 Å away), and lies 1.3 Å off the site.", "At a charge of −1 the defect can capture a hole from the valence-band top, which frees 3.43 eV. The atoms then move, by 6.2 amu^½ Å in mass-weighted distance, and give 1.70 eV to phonons, so the emission peaks at 1.73 eV. Of that relaxation, 0.34 eV is the correction for the cell's size, mostly for the ions' polarisation beyond it. The motion and its forces are only those within the cell. By the forces that set off that motion, the phonons' mean energy is 43 meV, and so the Huang–Rhys factor is 40. That makes the band 0.64 eV wide at half its height in the cold, and 0.77 eV at 300 K. The two states' parabolas cross 0.44 eV up, which is the classical barrier to capture without light. Any error in HSE06's gap passes into these energies. This capture is at the level (0/−1), 3.43 eV above the valence-band top and 1.82 eV below the conduction-band bottom. That isn't among the levels above, since the state at a charge of 0 misses being stable by 0.30 eV where it comes nearest. In that state, with one unpaired electron and 42% of the atoms' spin on one Ge, it has 1 Ge at 2.09 Å and 3 Sr at 2.45 to 2.75 Å, where O had 1 Ge at 1.71 Å and 2 Sr at 2.53 to 2.56 Å, and lies 0.4 Å off the site. Stiff modes rule the phonons' mean energy, so the Huang–Rhys factor is a lower bound. The hole is taken from its band's edge, though by this method it first traps itself in this crystal, by 0.95 eV, which would lower the zero-phonon line by as much. In our tests in GaN, this method's emission peaks were 0.15 to 0.9 eV too low.", "F₂ and O₂ are taken as no richer than at 1000 K and 1 bar, and all else is at 0 K. With the Fermi level less than 2.25 eV above the valence-band top, or less than 0.04 eV below the conduction-band bottom, its energy is below zero, so it would form until it had pushed the Fermi level back.", "Only the nearest neighbours are listed, so longer bonds may be left out. HSE06 often makes so wide a gap too narrow, by a few tenths of an eV or, in the widest, by over 2 eV, so levels may lie further from one edge or both than is given, and one just inside the true gap may be missed. The edges' error also passes into the formation energies of charged states, and of those with a shallow or localised carrier."], "on_the_method": {"known_error": "Twenty donors' levels were 0.15 eV from measured ones on average, but the seven deeper than 0.1 eV were 0.4 off and the worst 1.4; formation energies were 0.5 eV off for Schottky and Frenkel pairs, nearly all in halides, and a like calculation of neutral oxygen vacancies was 0.8 eV off."}}, "run_times": {"this_property": ["Our DFT code, r²SCAN single point (60 atoms, 12 k-points): 23 s on 4 vCPUs (Intel Xeon 6975P-C).", "Our DFT code, HSE06 single point with band energies (60 atoms, 8 k-points, bands at 1 k-point): 7.6 min on 32 vCPUs (Intel Xeon).", "Our DFT code, r²SCAN single point with band energies (60 atoms, 24 k-points, bands at 4 k-points): 90 s on 4 vCPUs (Intel Xeon 6975P-C).", "Our DFT code, r²SCAN DFPT Γ-point phonons, permittivity and Born charges with their ground state (60 atoms, 12 k-points, further k-points of its own for the field's response): 6.8 min on 16 vCPUs (AMD EPYC).", "pydefect, finite-size charge corrections, 13 runs: 2 to 4 s each on 4 vCPUs (Intel Xeon), summing to 36 s.", "Its runs, timed or not, include those on the perfect crystal, and any on an element, but not those behind its hull of competing phases."]}}